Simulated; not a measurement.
{"formula": "TiVGeC", "space_group": "P-3m1", "property": "electric field gradients and quadrupole couplings", "method": {"name": "r²SCAN", "program": "dft", "known_error": "In our tests on 74 crystals, 83 quadrupole couplings of various elements lay typically 10% from the measured ones, and within 25% four times in five, though small ones can be far off."}, "notes": ["The gradients are for atoms at rest. Vzz is the tensor's principal value of largest size. A coupling is the size of eQVzz/h, for the isotope's tabulated quadrupole moment Q (Stone, IAEA, INDC(NDS)-0833, 2021). A site's number counts its element's sites in the structure's order."], "caution": "Some of these results are doubtful; see the notes after them.", "values": {"sites": {"Ti": {"Vzz_1e21_V_per_m2": 1.56, "asymmetry": 0.0, "isotope": "49Ti", "quadrupole_coupling_size_MHz": 9.31, "highest_NQR_line_MHz": 1.99}, "V": {"Vzz_1e21_V_per_m2": -0.6, "asymmetry": 0.0, "Vzz_axis": "along c", "isotope": "51V", "quadrupole_coupling_size_MHz": 0.752, "highest_NQR_line_MHz": 0.161}, "Ge": {"Vzz_1e21_V_per_m2": -19.4, "asymmetry": 0.0, "isotope": "73Ge", "quadrupole_coupling_size_MHz": 91.9, "highest_NQR_line_MHz": 15.3}, "C1": {"Vzz_1e21_V_per_m2": 0.17, "asymmetry": 0.0}, "C2": {"Vzz_1e21_V_per_m2": 0.04, "asymmetry": 0.0}}}, "structure": {"cell": {"a": 3.042, "c": 12.472}, "sites": [["Ti", "2d", "1/3", "2/3", 0.0935], ["V", "2d", "1/3", "2/3", 0.4162], ["Ge", "2d", "1/3", "2/3", 0.7402], ["C", "1a", 0, 0, 0], ["C", "1b", 0, 0, 0.5]], "relaxed_in": "r²SCAN", "starting_structure": "a calculated one, made by putting other elements into a structure from the Materials Project or the Crystallography Open Database and relaxing it with the learned potential PET-OMat"}, "ground_state": {"method": "r²SCAN", "program": "dft", "energy_above_hull_meV_per_atom": 3, "magnetic_order": "none"}, "notes_on_the_results": {"notes": ["By Löwdin's projections, V's d orbitals hold 3.92 electrons, and dxy + dx²−y² − (dxz + dyz)/2 − dz² is −0.08, with z along the axis of Vzz. These counts move charge from anions to cations, so they compare only between sites with like neighbours, and to about 0.03 electron. A positive imbalance makes Vzz more positive, but uneven p orbitals, which aren't counted, often outweigh it.", "At Ti, Ge, C1 and C2, a coarser mesh of k-points may change the gradient by up to a quarter, or by 0.04 × 10²¹ V/m² where it is small."]}, "run_times": {"this_property": ["r²SCAN single point with electric field gradients (8 atoms, 4,500 k-points): 14 s on 16 vCPUs (AMD EPYC).", "r²SCAN single point with electric field gradients (8 atoms, 1,764 k-points): 22 s on 4 vCPUs (AMD EPYC).", "r²SCAN single point (8 atoms, 972 k-points): 14 s on 4 vCPUs (AMD EPYC).", "Together these used 6.1 vCPU-minutes."]}}